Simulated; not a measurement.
{"formula": "BaNiPdGa", "space_group": "R3m", "property": "electric field gradients and quadrupole couplings", "method": {"name": "r²SCAN", "program": "our DFT code", "known_error": "In our tests on 74 crystals, 83 quadrupole couplings of various elements lay typically 10% from the measured ones, and within 25% four times in five, though small ones can be far off."}, "notes": ["The gradients are for atoms at rest. Vzz is the tensor's principal value of largest size. A coupling is the size of eQVzz/h, for the isotope's tabulated quadrupole moment Q (Stone, IAEA, INDC(NDS)-0833, 2021).", "The gradient at Pd is what is left of large parts that cancel. In our repeats of gradients over 0.3 × 10²¹ V/m² that passed our other checks, our DFT code's and VASP's sizes differed by over a quarter at 3 of 36 sites of Pd and 12 of 55 of Pt.", "The gradient at Ni is less sure than the known error says. In our repeats of gradients over 0.3 × 10²¹ V/m² that passed our other checks, our DFT code's and VASP's sizes differed by over a quarter at 17 of 48 sites of Ni and 12 of 44 of Ir, against 4% of all others."], "caution": "Some of these results are doubtful; see the notes after them.", "structure": {"cell": {"a": 4.315, "c": 16.652}, "sites": [["Ba", "3a", 0, 0, 0], ["Ni", "3a", 0, 0, 0.1868], ["Pd", "3a", 0, 0, 0.8086], ["Ga", "3a", 0, 0, 0.5044]], "relaxed_in": "r²SCAN", "starting_structure": "a calculated one from the Open Quantum Materials Database"}, "values": {"sites": {"Ba": {"Vzz_1e21_V_per_m2": -18.2, "asymmetry": 0.0, "isotope": "137Ba", "quadrupole_coupling_size_MHz": 104, "highest_NQR_line_MHz": 52.0}, "Ni": {"Vzz_1e21_V_per_m2": 3.66, "asymmetry": 0.0, "isotope": "61Ni", "quadrupole_coupling_size_MHz": 14.4, "highest_NQR_line_MHz": 7.18}, "Pd": {"Vzz_1e21_V_per_m2": 10.9, "asymmetry": 0.0, "isotope": "105Pd", "quadrupole_coupling_size_MHz": 174, "highest_NQR_line_MHz": 52.2}, "Ga": {"Vzz_1e21_V_per_m2": 11.1, "asymmetry": 0.0, "Vzz_axis": "along c", "isotope": "69Ga", "quadrupole_coupling_size_MHz": 45.8, "highest_NQR_line_MHz": 22.9}}}, "ground_state": {"method": "r²SCAN", "program": "our DFT code", "energy_above_hull_meV_per_atom": 53, "magnetic_order": "none"}, "notes_on_the_results": {"notes": ["By Löwdin's projections, Ga's p orbital along the axis of Vzz holds 0.72 electrons, and the two across it 0.87 each on average. These counts move charge from anions to cations, so they compare only between sites with like neighbours, and to about 0.03 electron. In our tests an imbalance of under 0.2 electron followed the gradient poorly.", "At Ba, Ni and Pd, a coarser mesh of k-points may change the gradient by up to a quarter, or by 0.04 × 10²¹ V/m² where it is small."]}, "run_times": {"this_property": ["Our DFT code, r²SCAN single point with electric field gradients, 2 runs (4 atoms): 25 s (5,324 k-points) and 45 s (12,544 k-points) on 16 vCPUs (AMD EPYC).", "Our DFT code, r²SCAN single point (4 atoms, 2,560 k-points): 56 s on 4 vCPUs (AMD EPYC).", "Together these used 22 vCPU-minutes."]}}